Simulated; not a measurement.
{"material": "amorphous Si₈₉Al₁₁ oxynitride with 66% N", "family": "silicate glasses and oxynitrides", "design": {"base": "Si", "second": "Al", "second_percent": 11, "third": null, "third_percent": 0, "fourth": null, "fourth_percent": 0, "nitrogen": 66}, "nominal_atomic_percent": {"Al": 4.47, "N": 39.2, "O": 20.19, "Si": 36.14}, "method": "One cell of this glass, which learned potentials quenched from the melt and DFT then relaxed. One cell's values scatter about the glass's. Springs kept the hot anions from pairing. So fast a quench leaves more disorder than a real glass has, and the composition may really crystallise or unmix. VASP then calculated the cells in r²SCAN+rVV10 at one k-point, without spin. A cell counts as relaxed if no force is over 0.15 eV/Å. A learned potential proposes how the ions follow a strain or a field, and directions in which it slides are pinned. That can leave one cell's modulus a fifth too high. The moduli are Voigt's averages, an upper bound. Neighbours are counted within 1.32 times the cation's usual distance to its three nearest anions, and their means are over the cations. The mean bond length averages each kind of bond's median. The formation energy is from the elements' crystals and molecules, whose runs had their own cutoff and k-meshes, with no correction. The electrons' responses are plain r²SCAN's. The spectrum is of independent electrons on a finer mesh, with the empty bands raised by HSE06's shift. Tauc's line is fitted where α is 30,000 to 200,000 per cm, and no gap is given where it ends well below the cells' lowest transitions. The index is at 633 nm, from ε∞ in a finite field, with that spectrum's dispersion.", "check_against_measurements": {"summary": "Against measurements on dense films and bulk glasses of oxides and oxynitrides, this method's mean error, and its root-mean-square error in a change, were: density 1% low and 5% (45 cases); Young's modulus 18% low and 21% (29 cases); index 1% high and 3% (34 cases); dielectric constant κ 3% low and 37% (76 cases); Tauc gap 13% low and 23% (31 cases, and 1 with no value). Over amorphous materials of all sorts, they were 1% high and 2% for 50 bond lengths, and 1% high and 13% for 53 coordination numbers. No formation energy or thermal conductivity was compared.", "properties": {"density": {"bar": "met", "least_change_taken_as_resolved": "12%"}, "Young's modulus": {"bar": "missed, with an error in a change of 21% (23% among films), against a bar of 11% and 64% for predicting no change", "least_change_taken_as_resolved": "26%"}, "refractive index": {"bar": "missed, with an error in a change of 4.1% among films, against a bar of 3.5% and 19% for predicting no change", "least_change_taken_as_resolved": "7%"}, "dielectric constant κ": {"bar": "missed, with an error in a change of 37% (45% among films), against a bar of 15% and 90% for predicting no change", "least_change_taken_as_resolved": "45%"}, "Tauc gap": {"bar": "missed, with an error in a change of 23%, against a bar of 9% and 39% for predicting no change", "least_change_taken_as_resolved": "26%"}, "mean bond length": {"bar": "missed, with an error in a change of 2.7% among films, against a bar of 2% and 22% for predicting no change", "least_change_taken_as_resolved": "4%"}, "mean coordination number": {"bar": "missed, with an error in a change of 13% (15% among films), against a bar of 10% and 69% for predicting no change", "least_change_taken_as_resolved": "17%"}}}, "atoms_in_the_cell": {"Al": 4, "N": 40, "O": 20, "Si": 37}, "density_g_per_cm3": 2.856, "youngs_modulus_gpa": 179.384, "mean_coordination": 4.049, "mean_bond_length_angstrom": 1.722, "formation_energy_ev_per_atom": -1.587, "static_dielectric_constant": 7.364, "refractive_index": 1.872, "tauc_gap_ev": 4.681, "bulk_modulus_gpa": 119.73, "shear_modulus_gpa": 71.737, "electronic_dielectric_constant": 3.42, "hse06_gap_between_levels_at_gamma_ev": 4.501, "failures": [], "structure_from_the_learned_potential": {"cubic_cell_side_angstrom": 10.57, "positions_angstrom": {"Al": [[7.924, 4.218, 3.823], [7.978, 10.122, 1.95], [3.432, 8.7, 4.304], [2.8, 8.791, 0.539]], "N": [[4.207, 5.184, 1.481], [10.389, 7.057, 5.527], [0.181, 7.25, 10.321], [0.974, 0.683, 7.376], [1.727, 5.265, 9.392], [7.877, 5.676, 5.104], [9.279, 4.359, 8.541], [4.485, 2.653, 0.855], [0.214, 1.222, 9.89], [9.662, 3.732, 3.087], [8.396, 0.037, 3.716], [6.165, 6.822, 1.123], [10.328, 1.248, 1.808], [4.159, 7.599, 3.049], [0.299, 9.325, 3.781], [2.314, 7.538, 5.167], [2.479, 5.623, 6.823], [9.648, 9.13, 8.56], [6.232, 9.561, 2.275], [4.695, 9.863, 4.599], [9.338, 10.222, 6.018], [1.912, 2.75, 2.744], [1.539, 8.377, 7.639], [5.471, 1.063, 9.258], [8.745, 5.806, 1.231], [6.698, 4.718, 10.026], [2.672, 6.91, 0.907], [1.283, 9.535, 1.162], [6.533, 5.046, 7.575], [7.989, 0.741, 0.33], [4.188, 3.864, 8.724], [2.442, 2.785, 5.504], [6.657, 3.539, 5.053], [6.753, 4.225, 2.258], [2.745, 5.25, 3.899], [4.361, 3.103, 3.43], [1.266, 3.368, 8.039], [0.195, 1.505, 4.544], [9.138, 8.688, 1.484], [3.904, 10.125, 7.271]], "O": [[6.639, 10.263, 6.223], [4.931, 5.766, 5.572], [6.952, 9.455, 8.953], [4.62, 6.392, 9.355], [8.154, 7.27, 9.736], [0.699, 7.247, 2.706], [2.106, 10.357, 5.441], [7.893, 8.275, 4.816], [3.088, 9.718, 9.659], [0.693, 4.962, 1.217], [3.063, 1.585, 8.971], [4.53, 8.385, 0.592], [9.265, 3.316, 0.447], [6.149, 1.324, 3.557], [0.138, 6.42, 7.865], [8.039, 7.484, 7.193], [4.946, 1.663, 5.875], [3.855, 0.486, 2.465], [2.373, 1.31, 0.701], [8.412, 0.915, 8.267]], "Si": [[7.083, 5.395, 1.07], [1.518, 1.438, 5.606], [9.674, 0.034, 7.613], [9.752, 4.458, 1.541], [3.318, 5.95, 5.358], [1.358, 6.065, 0.231], [0.703, 7.743, 4.28], [8.6, 7.076, 5.663], [4.505, 6.586, 0.404], [0.27, 7.924, 8.736], [3.288, 6.177, 2.511], [2.64, 4.475, 8.165], [2.757, 3.494, 4.031], [5.415, 5.05, 8.881], [5.262, 0.031, 3.172], [9.932, 0.039, 4.429], [9.148, 7.311, 0.495], [6.46, 5.036, 5.827], [3.25, 1.931, 1.918], [1.26, 6.941, 6.621], [5.528, 2.445, 4.565], [1.3, 1.811, 8.696], [0.273, 4.74, 8.546], [4.423, 2.448, 9.731], [9.404, 1.709, 0.389], [5.489, 8.115, 1.974], [0.969, 0.571, 0.78], [8.093, 8.369, 8.545], [5.112, 3.826, 2.009], [7.78, 4.816, 8.711], [4.06, 0.115, 8.856], [5.043, 0.053, 6.036], [2.177, 9.851, 7.017], [7.208, 0.47, 9.391], [7.844, 9.861, 5.181], [0.214, 2.395, 3.061], [0.139, 8.767, 2.15]]}}, "structure_relaxed_by_dft": {"cubic_cell_side_angstrom": 10.563, "positions_angstrom": {"Al": [[7.915, 4.218, 3.819], [7.976, 10.121, 1.956], [3.4, 8.735, 4.302], [2.799, 8.78, 0.533]], "N": [[4.207, 5.183, 1.483], [10.379, 7.058, 5.524], [0.165, 7.228, 10.319], [0.989, 0.674, 7.37], [1.721, 5.26, 9.378], [7.87, 5.675, 5.096], [9.266, 4.335, 8.522], [4.481, 2.652, 0.853], [0.211, 1.222, 9.879], [9.645, 3.719, 3.088], [8.398, 0.045, 3.722], [6.16, 6.813, 1.141], [10.32, 1.237, 1.811], [4.127, 7.615, 3.048], [0.311, 9.321, 3.775], [2.306, 7.53, 5.166], [2.48, 5.622, 6.813], [9.642, 9.128, 8.566], [6.232, 9.554, 2.271], [4.71, 9.848, 4.601], [9.341, 10.223, 6.021], [1.903, 2.741, 2.751], [1.53, 8.371, 7.636], [5.47, 1.065, 9.25], [8.74, 5.801, 1.234], [6.692, 4.719, 10.016], [2.672, 6.902, 0.888], [1.282, 9.523, 1.148], [6.523, 5.051, 7.558], [7.982, 0.737, 0.34], [4.186, 3.86, 8.713], [2.468, 2.785, 5.512], [6.634, 3.553, 5.037], [6.749, 4.217, 2.256], [2.75, 5.249, 3.89], [4.345, 3.079, 3.413], [1.262, 3.363, 8.026], [0.213, 1.502, 4.546], [9.127, 8.682, 1.495], [3.913, 10.11, 7.267]], "O": [[6.646, 10.253, 6.234], [4.922, 5.78, 5.56], [6.945, 9.449, 8.95], [4.617, 6.394, 9.34], [8.143, 7.265, 9.735], [0.702, 7.238, 2.699], [2.126, 10.339, 5.434], [7.881, 8.276, 4.813], [3.08, 9.711, 9.647], [0.698, 4.953, 1.219], [3.058, 1.58, 8.964], [4.531, 8.38, 0.587], [9.265, 3.312, 0.449], [6.146, 1.322, 3.555], [0.133, 6.412, 7.862], [8.035, 7.481, 7.189], [4.952, 1.66, 5.88], [3.849, 0.47, 2.463], [2.364, 1.325, 0.708], [8.405, 0.921, 8.267]], "Si": [[7.08, 5.392, 1.075], [1.538, 1.435, 5.596], [9.672, 0.034, 7.619], [9.747, 4.454, 1.546], [3.306, 5.958, 5.348], [1.355, 6.053, 0.224], [0.704, 7.736, 4.274], [8.593, 7.077, 5.656], [4.5, 6.59, 0.402], [0.268, 7.917, 8.743], [3.277, 6.178, 2.503], [2.638, 4.47, 8.152], [2.751, 3.494, 4.027], [5.408, 5.052, 8.867], [5.261, 0.025, 3.173], [9.936, 0.041, 4.43], [9.135, 7.308, 0.503], [6.446, 5.048, 5.812], [3.255, 1.931, 1.929], [1.258, 6.937, 6.619], [5.519, 2.442, 4.562], [1.3, 1.812, 8.686], [0.262, 4.737, 8.529], [4.419, 2.449, 9.722], [9.398, 1.703, 0.393], [5.48, 8.114, 1.977], [0.971, 0.569, 0.776], [8.088, 8.363, 8.543], [5.11, 3.82, 2.005], [7.767, 4.796, 8.693], [4.065, 0.108, 8.85], [5.052, 0.048, 6.035], [2.184, 9.839, 7.025], [7.204, 0.47, 9.391], [7.848, 9.863, 5.184], [0.21, 2.388, 3.062], [0.141, 8.769, 2.145]]}}, "run_times": ["melt and quench on the learned potential PET-MAD-S 1.6 (with VASP's single points, to correct its pressure), 6 runs (101 atoms): 3,361 to 6,770 s each on 4 vCPUs (AMD EPYC, Intel Xeon).", "r²SCAN+rVV10 relaxation in VASP, 6 runs (101 atoms): 186 to 2,233 s each on 16 vCPUs (AMD EPYC, Intel Xeon).", "r²SCAN response to a field in VASP, 4 runs (101 atoms): 856 to 2,700 s each on 16 vCPUs (AMD EPYC).", "r²SCAN+rVV10 force constants in VASP, 4 runs (101 atoms): 381 to 851 s each on 16 vCPUs (AMD EPYC).", "r²SCAN+rVV10 elastic constants in VASP, 6 runs (101 atoms): 582 to 1,763 s each on 16 vCPUs (AMD EPYC, Intel Xeon).", "HSE06 levels in VASP, 4 runs (101 atoms): 121 to 171 s each on 16 vCPUs (AMD EPYC).", "r²SCAN optical spectrum in VASP, 4 runs (101 atoms): 444 to 641 s each on 16 vCPUs (AMD EPYC)."]}